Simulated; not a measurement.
{"formula": "MnCu5Au4", "space_group": "C2/m", "property": "orbital make-up of the electronic states", "method": {"name": "r²SCAN, with Löwdin's projections of the states", "program": "our DFT code", "known_error": "In our tests on 61 crystals, our DFT code and VASP agreed within 0.05 eV on a centre and 1 point on a share nine times in ten, but another choice of orbitals often changes a share by 10 to 60% of itself, and typically moves a centre by 0.1 eV, or by 0.3 for an early metal's d and 0.7 for a metal's p."}, "notes": ["Our DFT code projects the states on free atoms' orbitals, made orthogonal by Löwdin's method, and our own script averages over energy, so counts and shares are approximate.", "A shell's centre is the mean energy of the middle 80% of its filled states, over all its element's atoms, and its marks are the means around their 10% and 90% points. Its count includes its share of the bonds, so a formally empty shell has one too.", "Energies are from the Fermi level, and states are counted down to −12 eV. A shell may have gaps between its marks, so its centre is a mean and needn't be a level. Weight in a distant band can pull a mark far out, and the centre too.", "Densities of states are of both spins, and are converged to about 5%, except beside narrow peaks and in dips. Those at the Fermi level are averaged over about 0.1 eV, so beside a steep edge they take in its tail.", "These states are calculated without spin–orbit coupling, which would split Au 5d.", "The remaining notes are on the crystal's structure and ground state.", "r²SCAN can give a metal moments that are too large, or that the real one lacks, and can choose the wrong order."], "caution": "Some of these results are doubtful; see the notes after them.", "structure": {"cell": {"a": 13.995, "b": 3.92, "c": 5.412, "beta": 105.06}, "sites": [["Mn", "2a", 0, 0, 0], ["Cu", "2c", 0, 0, 0.5], ["Cu", "4i", 0.1968, 0, 0.6068], ["Cu", "4i", 0.4013, 0, 0.1971], ["Au", "4i", 0.2006, 0, 0.1076], ["Au", "4i", 0.4033, 0, 0.6809]], "relaxed_in": "r²SCAN", "starting_structure": "a calculated one from the Alexandria database"}, "values": {"filled_shells": {"Mn 3d": {"electrons_per_atom": 5.5, "centre_eV": -3.52, "lower_mark_eV": -5.8, "upper_mark_eV": -1.8}, "Cu 3d": {"electrons_per_atom": 9.8, "centre_eV": -2.69, "lower_mark_eV": -4.4, "upper_mark_eV": -1.9}, "Au 5d": {"electrons_per_atom": 9.7, "centre_eV": -5.1, "lower_mark_eV": -6.6, "upper_mark_eV": -2.6}}, "states_at_the_fermi_level_per_eV_per_atom": 0.29, "mean_states_per_eV_per_atom_in_ranges_from_the_fermi_level": {"−1.5 to 0 eV": 0.32, "−0.3 to 0 eV": 0.29, "0 to 0.3 eV": 0.3, "0 to 1.5 eV": 0.36}, "shares_at_the_fermi_level_percent": {"Cu 3d": 15, "Au 5d": 12, "Mn 3d": 10, "the rest": 63}, "states_at_the_fermi_level_per_eV_per_atom_of_its_element": {"Mn 3d": 0.3, "Cu 3d": 0.085, "Au 5d": 0.088}}, "ground_state": {"method": "r²SCAN", "program": "our DFT code", "energy_above_hull_meV_per_atom": 38, "magnetic_order": "antiferromagnetic"}, "notes_on_the_results": {"notes": ["Within 1.5 eV of the Fermi level the density of states, per eV and atom and averaged over about 0.1 eV, is highest (0.46) at the upper end of that range. Within 1.5 eV of the Fermi level it is lowest (0.28) at −0.05 eV.", "The rest of the states lies in shells that aren't named, such as most elements' outer s, or in no orbital, as between the atoms. At the Fermi level it is so large that the named shells are a poor description. Most metals' empty p shells aren't projected on, so their neighbours' counts and shares take in part of that weight."]}, "run_times": {"this_property": ["Our DFT code, r²SCAN single point with density of states (20 atoms, 400 k-points, 2,023-point k-mesh for the density of states, spin-polarised): 5.3 min on 16 vCPUs (AMD EPYC)."]}}